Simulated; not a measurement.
{"formula": "RuC4O4", "space_group": "Ibam", "property": "Seebeck coefficient against doping and temperature", "of": {"carriers": "holes"}, "method": {"name": "Boltzmann equation at a constant relaxation time, on r²SCAN's bands with spin–orbit coupling and without rVV10", "program": "The DFT code and BoltzTraP2 26.3.1", "known_error": "In our only tests with gaps over 1 eV in r²SCAN, on three oxides and TiCoSb, whose gaps reach 2.2 eV, it fell short of all 14 measured coefficients, typically by a third."}, "notes": ["BoltzTraP2 interpolated the bands from 243 k-points that symmetry leaves distinct, and misses further points near the edges by about 1 meV.", "Each mass is that of one parabolic band with as many holes and the same conductivity or Seebeck coefficient.", "While one sign of carrier conducts, the coefficient depends on how the relaxation time changes with energy, and not on its length. The second set of values has scattering in proportion to the density of states, which in doped crystals missed measurements by more, nearly always falling short, and sometimes had the wrong sign.", "The highest power factor is sought among the dopings of 10¹⁷ to 10²¹ per cm³ that give the coefficient the carriers' own sign, and leave the Fermi level within 0.5 eV of the gap.", "Doping only moves the Fermi level in the static crystal's bands, which is crude at 10²¹ per cm³. Phonon drag and polarons are left out, and whether the crystal can be so doped or so heated isn't calculated.", "The remaining notes are on the crystal's structure and ground state.", "The gap in r²SCAN+rVV10 is typically 20 to 30% too narrow, by our tests."], "caution": "Some of these results are doubtful; see the notes after them.", "structure": {"cell": {"a": 6.768, "b": 13.975, "c": 5.726}, "sites": [["Ru", "4c", 0, 0, 0], ["C", "8j", 0.1211, 0.1257, 0], ["C", "8j", 0.2578, 0.9403, 0], ["O", "8j", 0.0904, 0.4045, 0], ["O", "8j", 0.1923, 0.1998, 0]], "relaxed_in": "r²SCAN+rVV10", "starting_structure": "a calculated one from the Materials Project"}, "values": {"net_doping_per_cm3": [1e+18, 1e+19, 1e+20, 1e+21], "seebeck_coefficient_microvolt_per_K": {"300 K": [678, 480, 282, 91], "600 K": [734, 535, 337, 138], "900 K": [762, 563, 365, 163]}, "seebeck_coefficient_with_scattering_by_density_of_states_microvolt_per_K": {"300 K": [668, 470, 276, 106], "600 K": [761, 563, 366, 180], "900 K": [807, 608, 410, 213]}, "seebeck_coefficient_by_axis_microvolt_per_K": {"a": {"300 K": [642, 443, 244, 35], "600 K": [671, 473, 272, 51], "900 K": [682, 484, 283, 61]}, "b": {"300 K": [655, 457, 258, 47], "600 K": [682, 483, 283, 61], "900 K": [690, 492, 291, 69]}, "c": {"300 K": [686, 488, 290, 100], "600 K": [744, 545, 347, 147], "900 K": [771, 572, 374, 171]}}, "conductivity_over_relaxation_time_1e18_per_ohm_m_s": {"300 K": [0.011, 0.11, 1.1, 11], "600 K": [0.011, 0.11, 1.1, 10], "900 K": [0.011, 0.11, 1.1, 11]}, "conductivity_over_relaxation_time_by_axis_1e18_per_ohm_m_s": {"a": {"300 K": [0.0037, 0.037, 0.35, 2.2], "600 K": [0.0024, 0.024, 0.23, 1.5], "900 K": [0.0017, 0.017, 0.16, 1.1]}, "b": {"300 K": [0.0033, 0.033, 0.33, 2.4], "600 K": [0.0024, 0.024, 0.23, 1.7], "900 K": [0.0018, 0.018, 0.17, 1.2]}, "c": {"300 K": [0.027, 0.27, 2.7, 27], "600 K": [0.027, 0.27, 2.7, 28], "900 K": [0.028, 0.28, 2.8, 29]}}, "fermi_level_below_the_valence_band_top_eV": {"300 K": [-0.15, -0.09, -0.02, 0.07], "600 K": [-0.33, -0.21, -0.09, 0.06], "900 K": [-0.53, -0.35, -0.17, 0.04]}, "conductivity_mass_in_electron_masses": {"300 K": [2.5, 2.5, 2.5, 2.7], "600 K": [2.6, 2.6, 2.6, 2.7], "900 K": [2.7, 2.7, 2.7, 2.7]}, "seebeck_mass_in_electron_masses": {"300 K": [4.2, 4.2, 4.1, 3.2], "600 K": [3.2, 3.2, 3.2, 2.7], "900 K": [2.7, 2.7, 2.6, 2.3]}, "highest_power_factor_over_relaxation_time_1e10_W_per_m_K2_s": {"300 K": 12, "600 K": 21, "900 K": 28}, "doping_at_that_power_factor_per_cm3": {"300 K": 4e+20, "600 K": 6e+20, "900 K": 9e+20}, "seebeck_coefficient_at_that_power_factor_microvolt_per_K": {"300 K": 172, "600 K": 178, "900 K": 177}, "gap_of_these_bands_eV": 2.45}, "ground_state": {"method": "r²SCAN+rVV10", "program": "dft", "energy_above_hull_meV_per_atom": 230, "magnetic_order": "none"}, "notes_on_the_results": {"notes": ["The bands have a gap of 2.45 eV, against a gap of 2.45 eV without spin–orbit coupling.", "Within 0.3 eV of their top, the valence bands have maxima at a point near k = (0.36, 0, 0) (2 valleys). Here k is in the reciprocal axes of the conventional cell. Valleys with a barrier of under 15 meV between them count as one.", "The values without an axis are for grains of all orientations side by side. It can conduct under 5% as well along a and along b as it does at best, so the coefficient there is of little use."]}, "run_times": {"this_property": ["r²SCAN single point, 2 runs (18 atoms): 6 s (32 k-points) and 21 s (147 k-points) on 4 vCPUs.", "r²SCAN single point with band energies (18 atoms, 32 k-points, bands at 62 k-points): 7 s on 16 vCPUs (AMD EPYC).", "r²SCAN single point with band energies (18 atoms, 32 k-points, bands at 15 k-points): 20 s on 4 vCPUs (Intel Xeon).", "r²SCAN+SOC single point with band energies, 3 runs (18 atoms, 32 k-points): from 12 s (bands at 32 k-points) to 52 s (bands at 180 k-points) on 16 vCPUs (AMD EPYC), summing to 88 s.", "BoltzTraP2, band interpolation and Boltzmann transport (18 atoms, 11 bands, 243 irreducible k-points): 5 s on 4 vCPUs (Intel Xeon).", "BoltzTraP2, band interpolation and search for valleys (18 atoms, 11 bands, 243 irreducible k-points): 2 s on 4 vCPUs (Intel Xeon).", "Together these used 29 vCPU-minutes."]}}